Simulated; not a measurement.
{"formula": "RbSH", "space_group": "R3m", "property": "spin–orbit splittings at the band edges", "method": {"name": "r²SCAN with spin–orbit coupling", "program": "dft", "known_error": "In our tests on 11 semiconductors with no atom heavier than tellurium, r²SCAN's split-off energies were typically 5% under the measured ones (in Carrier and Wei, arXiv:cond-mat/0403409), while its gaps are usually too narrow, and its spin splittings have had only one test against measurement (Sakano et al., arXiv:1205.3005)."}, "notes": ["The bands, and so the gap, were made self-consistent with spin–orbit coupling, with no atom moved.", "The remaining notes are on the crystal's structure and ground state.", "The gap in r²SCAN+rVV10 is typically 20 to 30% too narrow, by our tests."], "structure": {"cell": {"a": 5.181, "c": 9.881}, "sites": [["Rb", "3a", 0, 0, 0], ["H", "3a", 0, 0, 0.3657], ["S", "3a", 0, 0, 0.5019]], "relaxed_in": "r²SCAN+rVV10", "starting_structure": "a calculated one from the Alexandria database"}, "values": {"r²SCAN_gap_without_the_coupling_eV": 3.73, "r²SCAN_gap_with_the_coupling_eV": 3.69, "valence_top_at": "Γ", "conduction_bottom_at": "Γ", "valence_spin_splitting_meV": 0, "valence_spin_splitting_coefficient_α_eV_Å": "under 0.05", "conduction_spin_splitting_meV": 0, "conduction_spin_splitting_coefficient_α_eV_Å": "under 0.05"}, "ground_state": {"method": "r²SCAN+rVV10", "program": "dft", "energy_above_hull_meV_per_atom": 16, "magnetic_order": "none"}, "notes_on_the_results": {"notes": ["Without the coupling, neither edge is a threefold level that lies clear of the other bands, so no split-off energy is given.", "Spins at the valence edge: the band's two branches lie within 1 meV of each other. Near Γ they have no splitting that is linear in k, or one with a coefficient under 0.05 eV Å.", "Spins at the conduction edge: the band's two branches lie within 1 meV of each other. Near Γ they have no splitting that is linear in k, or one with a coefficient under 0.05 eV Å. The fit gives about 0.019, which is too small to be resolved here.", "The remaining notes are on the crystal's structure and ground state.", "The crystal lies 16 meV per atom above another structure of this formula, one built by analogy with a form of CsHS, in space group I4/m."]}, "run_times": {"this_property": ["r²SCAN single point, 2 runs (3 atoms): 4 s (5×5×5 k-mesh) and 7 s (676 k-points) on 4 vCPUs (Intel Xeon).", "r²SCAN single point with band energies, 2 runs (3 atoms, 5×5×5 k-mesh): 6 s (bands at 3 k-points) and 7 s (bands at 101 k-points) on 4 vCPUs (Intel Xeon).", "r²SCAN+SOC single point with band energies (3 atoms, 5×5×5 k-mesh, with a search for the band edges over many further k-points): 8 s on 4 vCPUs (Intel Xeon).", "Together these used 2.1 vCPU-minutes."]}}